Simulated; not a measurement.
{"formula": "Ti6CrGa2", "space_group": "P-62m", "property": "Bader charges", "method": {"name": "r²SCAN, with Bader's analysis of the density", "program": "our DFT code", "known_error": "In our tests on over 100 crystals, our DFT code's and VASP's mean charges of an element differed by 0.01 e in the median, and by about 0.3 e at most, in perchlorates, where our DFT code's match a calculation with all the electrons."}, "notes": ["Sites are numbered by element in the order of the structure's list, and are given only where an element's atoms differ by 0.05 e or more.", "A Bader charge is not an oxidation state: in a salt it's usually smaller, and in an alloy it also counts how the atoms share the space.", "Our own script averages the atoms' charges, and gives any maximum of the density on a bond between two like atoms of a non-metal or metalloid to those atoms.", "Electrons between the atoms, as in an electride, count as an atom's unless the density has a maximum there.", "The remaining notes are on the crystal's structure and ground state.", "r²SCAN puts the magnetic metals Cr, Fe and Co too low in energy beside many of their compounds, so one that has been made can seem unstable, most of all where that element is among its competing phases.", "r²SCAN can give a metal moments that are too large, or that the real one lacks, and can choose the wrong order."], "caution": "The crystal's structure or ground state is in some doubt; see the notes after the results.", "values": {"mean_charges_e": {"Ti": 0.9, "Cr": -1.98, "Ga": -1.69}, "charges_of_unlike_sites_e": {"Ti1": 0.95, "Ti2": 0.84}, "mean_basin_volumes_Å3": {"Ti": 13.2, "Cr": 22.1, "Ga": 23.5}}, "structure": {"cell": {"a": 7.34, "c": 3.177}, "sites": [["Ti", "3f", 0.3874, 0, 0], ["Ti", "3g", 0.7357, 0, 0.5], ["Cr", "1a", 0, 0, 0], ["Ga", "2d", "1/3", "2/3", 0.5]], "relaxed_in": "r²SCAN", "starting_structure": "a calculated one from the Alexandria database"}, "ground_state": {"method": "r²SCAN", "program": "our DFT code", "energy_above_hull_meV_per_atom": 71, "magnetic_order": "antiferromagnetic"}, "notes_on_the_results": {"notes": ["The remaining notes are on the crystal's structure and ground state.", "In its magnetic order, a distortion shifts atoms by up to 0.01 Å, which is averaged out in the structure that is given."]}, "run_times": {"this_property": ["Our DFT code, r²SCAN single point with Bader charges (18 atoms, 300 k-points, spin-polarised): 3.0 min on 16 vCPUs (AMD EPYC)."]}}